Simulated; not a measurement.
{"formula": "V4Ru3Rh", "space_group": "P4/mmm", "property": "magnetic moments under pressure", "method": {"name": "r²SCAN, from cells of slightly less and more volume with the shape and atoms relaxed, at 0 K", "program": "dft", "known_error": "In our tests of r²SCAN on three strongly magnetic metals, the net moment's fall with pressure was within 12% of the measured one in two of them, but three times too small in YFe₂, and in 29 crystals whose d ln m/d ln V was 1 or more, another meta-GGA found no magnetic order in half, and typically differed by a factor of two in the rest."}, "notes": ["The remaining notes are on the crystal's structure and ground state.", "r²SCAN can give a metal moments that are too large, or that the real one lacks, and can choose the wrong order."], "values": {"log_moment_slope_with_log_volume": 2.87, "hydrostatic_bulk_modulus_GPa": 244}, "structure": {"cell": {"a": 2.892, "c": 12.972}, "sites": [["V", "2g", 0, 0, 0.1218], ["V", "2g", 0, 0, 0.3679], ["Ru", "1c", 0.5, 0.5, 0], ["Ru", "2h", 0.5, 0.5, 0.2406], ["Rh", "1d", 0.5, 0.5, 0.5]], "relaxed_in": "r²SCAN", "starting_structure": "a calculated one from the Alexandria database"}, "ground_state": {"method": "r²SCAN", "program": "dft", "energy_above_hull_meV_per_atom": 69, "magnetic_order": "antiferromagnetic"}, "notes_on_the_results": {"notes": ["With 2% less and more volume (steps of 0.02 in ln V), and the shape and atoms relaxed, in the same magnetic order, the pressure changes by +5.11 and −4.66 GPa, which is a bulk modulus of 244 GPa. Each 1% of volume changes a by 0.35% and c by 0.31%.", "The integral of the spin density's size, which is 0.51 μB per atom, changes by −5.93% when squeezed and by +5.53% when stretched, so d ln m/d ln V is 2.87."]}, "run_times": {"this_property": ["r²SCAN relaxation in a fixed cell, 7 runs (8 atoms, 864 k-points, spin-polarised): from 18 s (2 steps) to 62 s (3 steps) on 16 vCPUs, summing to 5.0 min."]}}